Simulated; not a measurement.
{"formula": "ZnC8O4F4·4H2O", "space_group": "P-1", "property": "band gap", "method": {"name": "HSE06, without phonons or spin–orbit coupling, but for the values that name the coupling", "program": "dft"}, "notes": ["Coordinates of k are in the reciprocal axes of the conventional cell."], "values": {"band_gap_eV": 4.45, "gap_type": "direct", "valence_top_at": "zone-boundary point k = (0.5, 0.5, 0)", "conduction_bottom_at": "zone-boundary point k = (0.5, 0.5, 0)", "least_direct_gap_eV": 4.45, "band_gap_with_spin_orbit_eV": 4.45}, "structure": {"cell": {"a": 5.04, "b": 6.481, "c": 8.954, "alpha": 73.26, "beta": 91.04, "gamma": 74.15}, "sites": [["Zn", "1a", 0, 0, 0], ["H", "2i", 0.1604, 0.1773, 0.209], ["H", "2i", 0.1853, 0.5916, 0.0847], ["H", "2i", 0.3138, 0.6596, 0.9277], ["H", "2i", 0.4225, -0.0049, 0.1815], ["C", "2i", 0.1843, 0.3673, 0.7638], ["C", "2i", 0.3421, 0.438, 0.6265], ["C", "2i", 0.3838, 0.3272, 0.513], ["C", "2i", 0.4593, 0.6134, 0.6087], ["O", "2i", 0.0204, 0.5201, 0.8052], ["O", "2i", 0.2283, 0.1586, 0.8269], ["O", "2i", 0.2207, 0.0366, 0.1837], ["O", "2i", 0.2927, 0.6925, 0.0263], ["F", "2i", 0.2669, 0.165, 0.5168], ["F", "2i", 0.4297, 0.7276, 0.7135]], "relaxed_in": "r²SCAN+rVV10", "starting_structure": "a measured one from the Crystallography Open Database"}, "ground_state": {"method": "r²SCAN+rVV10", "program": "dft", "energy_above_hull_meV_per_atom": 202, "band_gap_eV": 3.54, "magnetic_order": "none"}, "notes_on_the_results": {"notes": ["Spin–orbit coupling doesn't change the gap in r²SCAN on this structure, and so is taken not to change HSE06's.", "The remaining notes are on the crystal's structure and ground state.", "Its volume ends 8% smaller than in the measured structure from which it began. The calculation leaves out thermal and zero-point expansion."], "on_the_method": {"known_error": "In our tests on crystals other than halides to which it gave 4 to 6 eV, HSE06 missed 14 measured band gaps by 0.4 eV on average, nearly always too narrow, and 28 edges of absorption by as much, either way."}}, "run_times": {"this_property": ["HSE06 single point with band energies (29 atoms, 24 k-points, bands at 4 k-points): 16 s on 16 vCPUs (AMD EPYC).", "r²SCAN single point, 2 runs (29 atoms): 6 s (48 k-points) and 15 s (160 k-points) on 16 vCPUs (AMD EPYC).", "r²SCAN single point with band energies, 2 runs (29 atoms, 48 k-points): 8 s (bands at 7 k-points) and 13 s (bands at 101 k-points) on 16 vCPUs (AMD EPYC).", "r²SCAN+SOC single point with band energies (29 atoms, 48 k-points, with a search for the band edges over many further k-points): 25 s on 16 vCPUs (AMD EPYC).", "Together these used 22 vCPU-minutes.", "Of these, the runs added for a study of the band edges with spin–orbit coupling (methods run: r²SCAN, r²SCAN+SOC) used 18 vCPU-minutes.", "A calculation may also rest on runs that weren't added for it."]}}